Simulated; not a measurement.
{"formula": "Ac2ScInO6", "space_group": "P2_1/c", "property": "band gap", "method": {"name": "HSE06, without phonons or spin–orbit coupling, but for the values that name the coupling", "program": "dft", "known_error": "In our tests on crystals other than halides to which it gave 4 to 6 eV, HSE06 missed 14 measured band gaps by 0.4 eV on average, nearly always too narrow, and 28 edges of absorption by as much, either way."}, "notes": ["The change that spin–orbit coupling makes to the gap is from HSE06 made self-consistent with it.", "Coordinates of k are in the reciprocal axes of the conventional cell."], "structure": {"cell": {"a": 5.842, "b": 5.912, "c": 10.135, "beta": 125.13}, "sites": [["Sc", "2a", 0, 0, 0], ["In", "2d", 0.5, 0, 0.5], ["Ac", "4e", 0.2414, 0.0377, 0.7502], ["O", "4e", 0.1593, 0.2144, 0.4529], ["O", "4e", 0.2403, 0.7066, 0.4546], ["O", "4e", 0.3317, 0.0256, 0.2459]], "relaxed_in": "r²SCAN", "starting_structure": "a calculated one from the Alexandria database"}, "values": {"band_gap_eV": 5.47, "gap_type": "indirect", "valence_top_at": "zone-boundary point k = (0.5, 0, 0)", "conduction_bottom_at": "Γ", "least_direct_gap_eV": 5.82, "least_direct_gap_at": "Γ", "band_gap_with_spin_orbit_eV": 5.45, "least_direct_gap_with_spin_orbit_eV": 5.74}, "ground_state": {"method": "r²SCAN", "program": "dft", "energy_above_hull_meV_per_atom": 0, "band_gap_eV": 4.64, "band_gap_with_spin_orbit_eV": 4.63, "magnetic_order": "none"}, "run_times": {"this_property": ["HSE06 single point with band energies, 2 runs (20 atoms): 19 s (18 k-points, bands at 1 k-point) and 29 s (24 k-points, bands at 6 k-points) on 32 vCPUs (Intel Xeon).", "HSE06+SOC single point with band energies (20 atoms, 18 k-points, bands at 1 k-point): 16 min on 32 vCPUs (Intel Xeon).", "Together these used 9.0 vCPU-hours."]}}